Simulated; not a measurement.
{"formula": "SrCu2", "space_group": "I4_1/amd", "property": "orbital make-up of the electronic states", "method": {"name": "r²SCAN, with Löwdin's projections of the states", "program": "our DFT code", "known_error": "In our tests on 61 crystals, our DFT code and VASP agreed within 0.05 eV on a centre and 1 point on a share nine times in ten, but another choice of orbitals often changes a share by 10 to 60% of itself, and typically moves a centre by 0.1 eV, or by 0.3 for an early metal's d and 0.7 for a metal's p."}, "notes": ["Our DFT code projects the states on free atoms' orbitals, made orthogonal by Löwdin's method, and our own script averages over energy, so counts and shares are approximate.", "A shell's centre is the mean energy of the middle 80% of its filled states, over all its element's atoms, and its marks are the means around their 10% and 90% points. Its count includes its share of the bonds, so a formally empty shell has one too.", "Energies are from the Fermi level, and states are counted down to −12 eV. A shell may have gaps between its marks, so its centre is a mean and needn't be a level. Weight in a distant band can pull a mark far out, and the centre too.", "Densities of states are of both spins, and are converged to about 5%, except beside narrow peaks and in dips. Those at the Fermi level are averaged over about 0.1 eV, so beside a steep edge they take in its tail.", "The empty d shell of Sr is projected on for the shares, and not for the counts.", "The d shell of Sr is wide enough to take in part of the neighbours' states, so its weight at the Fermi level can be too high."], "caution": "Some of these results are doubtful; see the notes after them.", "structure": {"origin_choice": 2, "cell": {"a": 4.249, "c": 14.618}, "sites": [["Sr", "4a", 0, 0.75, 0.125], ["Cu", "8e", 0, 0.25, 0.2917]], "relaxed_in": "r²SCAN", "starting_structure": "a calculated one from the Alexandria database"}, "values": {"filled_shells": {"Cu 3d": {"electrons_per_atom": 9.9, "centre_eV": -2.96, "lower_mark_eV": -3.7, "upper_mark_eV": -2.2}}, "states_at_the_fermi_level_per_eV_per_atom": 0.41, "mean_states_per_eV_per_atom_in_ranges_from_the_fermi_level": {"−1.5 to 0 eV": 0.32, "−0.3 to 0 eV": 0.33, "0 to 0.3 eV": 0.49, "0 to 1.5 eV": 0.62}, "shares_at_the_fermi_level_percent": {"Sr 4d": 42, "Cu 3d": 11, "the rest": 47}, "states_at_the_fermi_level_per_eV_per_atom_of_its_element": {"Sr 4d": 0.52, "Cu 3d": 0.067}}, "ground_state": {"method": "r²SCAN", "program": "our DFT code", "energy_above_hull_meV_per_atom": 36, "magnetic_order": "none"}, "notes_on_the_results": {"notes": ["Within 1.5 eV of the Fermi level the density of states, per eV and atom and averaged over about 0.1 eV, is highest (0.89) at +1.40 eV. Within 1.5 eV of the Fermi level it is lowest (0.21) at −1.25 eV.", "The rest of the states lies in shells that aren't named, such as most elements' outer s, or in no orbital, as between the atoms. At the Fermi level it is so large that the named shells are a poor description. Most metals' empty p shells aren't projected on, so their neighbours' counts and shares take in part of that weight."]}, "run_times": {"this_property": ["Our DFT code, r²SCAN single point with density of states, 2 runs (6 atoms, 9×9×9 k-mesh, 16×16×16 k-mesh for the density of states): 15 to 18 s each on 16 vCPUs (AMD EPYC).", "Of these, the runs added for the analysis of the shells (methods run: r²SCAN) used 4.0 vCPU-minutes.", "Of these, the runs added for the analysis of the Fermi level (methods run: r²SCAN) used 4.8 vCPU-minutes.", "A calculation may also rest on runs that weren't added for it."]}}